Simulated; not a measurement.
{"formula": "HgC4N3H5Cl2", "space_group": "P2_1/m", "property": "orbital make-up of the electronic states", "method": {"name": "r²SCAN+rVV10, with Löwdin's projections of the states", "program": "our DFT code", "known_error": "In our tests on 61 crystals, our DFT code and VASP agreed within 0.05 eV on a centre and 1 point on a share nine times in ten, but another choice of orbitals often changes a share by 10 to 60% of itself, and typically moves a centre by 0.1 eV, or by 0.3 for an early metal's d and 0.7 for a metal's p."}, "notes": ["Our DFT code projects the states on free atoms' orbitals, made orthogonal by Löwdin's method, and our own script averages over energy, so counts and shares are approximate.", "A shell's centre is the mean energy of the middle 80% of its filled states, over all its element's atoms, and its marks are the means around their 10% and 90% points. Its count includes its share of the bonds, so a formally empty shell has one too.", "Energies are from the valence-band top, and states are counted down to −12 eV, or −17 for Hg 5d. A shell may have gaps between its marks, so its centre is a mean and needn't be a level. Weight in a distant band can pull a mark far out, and the centre too.", "The shares of the highest filled and the lowest empty state are means over any states that are degenerate with them. Those within 0.3 eV can differ, since a flatter band nearby can outweigh that state.", "These states are calculated without spin–orbit coupling, which would split Hg 5d.", "The remaining notes are on the crystal's structure and ground state.", "The gap in r²SCAN+rVV10 is typically 20 to 30% too narrow, by our tests."], "caution": "Some of these results are doubtful; see the notes after them.", "structure": {"cell": {"a": 3.756, "b": 13.801, "c": 7.025, "beta": 96.64}, "sites": [["Hg", "2a", 0, 0, 0], ["C", "2e", 0.0674, 0.25, 0.083], ["C", "2e", 0.8635, 0.25, 0.4391], ["C", "4f", 0.0861, 0.6646, 0.6581], ["N", "2e", 0.1791, 0.25, 0.9094], ["N", "4f", 0.012, 0.1636, 0.1656], ["H", "2e", 0.7842, 0.25, 0.582], ["H", "4f", 0.128, 0.5946, 0.5943], ["H", "4f", 0.2663, 0.1872, 0.8559], ["Cl", "4f", 0.4781, 0.555, 0.2532]], "relaxed_in": "r²SCAN+rVV10", "starting_structure": "a measured one from the Crystallography Open Database"}, "values": {"filled_shells": {"Hg 5d": {"electrons_per_atom": 10.0, "centre_eV": -5.52, "lower_mark_eV": -6.1, "upper_mark_eV": -3.6}, "C 2p": {"electrons_per_atom": 2.6, "centre_eV": -5.48, "lower_mark_eV": -10.1, "upper_mark_eV": -1.6}, "N 2p": {"electrons_per_atom": 3.9, "centre_eV": -4.7, "lower_mark_eV": -10.1, "upper_mark_eV": -0.4}, "H 1s": {"electrons_per_atom": 0.6, "centre_eV": -6.59, "lower_mark_eV": -10.4, "upper_mark_eV": -3.7}, "Cl 3p": {"electrons_per_atom": 5.6, "centre_eV": -2.02, "lower_mark_eV": -4.5, "upper_mark_eV": -0.9}}, "shares_within_0.3_eV_of_the_valence_band_top_percent": {"N 2p": 54, "C 2p": 23, "Cl 3p": 13, "Hg 5d": 5, "H 1s": 1, "the rest": 4}, "shares_within_0.3_eV_of_the_conduction_band_bottom_percent": {"Cl 3p": 24, "N 2p": 7, "C 2p": 6, "H 1s": 3, "Hg 5d": 1, "the rest": 60}, "shares_of_the_highest_filled_state_percent": {"N 2p": 37, "Cl 3p": 33, "Hg 5d": 13, "C 2p": 7, "H 1s": 2, "the rest": 7}, "shares_of_the_lowest_empty_state_percent": {"Cl 3p": 25, "H 1s": 4, "N 2p": 3, "C 2p": 2, "Hg 5d": 1, "the rest": 64}}, "ground_state": {"method": "r²SCAN+rVV10", "program": "our DFT code", "energy_above_hull_meV_per_atom": 184, "magnetic_order": "none"}, "notes_on_the_results": {"notes": ["What a shell has below the lowest energy that is counted, as in the 2s bands of N, O and F, is left out, so its count can be short. That limit may run through a band here, so the marks and centres of C 2p, N 2p and H 1s may depend on it.", "The rest of the states lies in shells that aren't named, such as most elements' outer s, or in no orbital, as between the atoms. At the conduction-band bottom it is so large that the named shells are a poor description. Most metals' empty p shells aren't projected on, so their neighbours' counts and shares take in part of that weight."]}, "run_times": {"this_property": ["Our DFT code, r²SCAN+rVV10 single point with density of states (30 atoms, 84 k-points, 480-point k-mesh for the density of states): 44 s on 16 vCPUs (AMD EPYC)."]}}